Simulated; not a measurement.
{"formula": "PbCuAsS3", "space_group": "Pmn2_1", "property": "relaxed structure and ground state", "method": {"name": "r²SCAN", "program": "dft", "spin_orbit_shift_from": {"band gap": "r²SCAN+SOC", "formation energy": "r²SCAN+SOC"}, "in_general": "The crystal is relaxed with density functional theory in a plane-wave PAW code, using r²SCAN, a meta-GGA functional, with spin. DFT starts from a learned potential's guess (PET-MAD or PET-OMat) where that lies near the starting structure, and from the starting structure too where the guess goes far. A few collinear magnetic orders are tried wherever a moment survives, and the relaxation keeps the starting symmetry unless such an order lowers it. All this is at 0 K, for perfectly ordered crystals, without zero-point energy, spin–orbit coupling, a Hubbard U or long-range dispersion forces.", "caveats": ["The edges weren't searched for, so the gap with spin–orbit coupling may be narrower."]}, "structure": {"cell": {"a": 7.615, "b": 8.148, "c": 8.954}, "sites": [["Pb", "2a", 0, 0.0485, 0], ["Pb", "2a", 0, 0.419, 0.308], ["Cu", "4b", 0.239, 0.226, 0.7304], ["As", "2a", 0, -0.0002, 0.4667], ["As", "2a", 0, 0.5671, 0.8814], ["S", "2a", 0, 0.2472, 0.5828], ["S", "2a", 0, 0.7177, 0.1], ["S", "4b", 0.2249, 0.0467, 0.3039], ["S", "4b", 0.2279, 0.3953, 0.9373]], "relaxed_in": "r²SCAN", "starting_structure": "a measured one from the Crystallography Open Database", "before_relaxation": {"space_group": "Pmn2_1", "cell": {"a": 7.634, "b": 8.076, "c": 8.737}, "sites": [["Pb", "2a", 0, 0.0537, 0], ["Pb", "2a", 0, 0.421, 0.3134], ["Cu", "4b", 0.2411, 0.2257, 0.7348], ["As", "2a", 0, 0.0041, 0.4646], ["As", "2a", 0, 0.5632, 0.8809], ["S", "2a", 0, 0.2515, 0.5863], ["S", "2a", 0, 0.722, 0.0997], ["S", "4b", 0.2247, 0.0587, 0.3013], ["S", "4b", 0.2294, 0.3958, 0.9507]]}}, "values": {"volume_Å3_per_atom": 23.15, "density_g_per_cm3": 5.28, "formation_energy_eV_per_atom": -0.401, "cohesive_energy_eV_per_atom": 3.48, "band_gap_eV": 1.05, "least_direct_gap_eV": 1.06, "formation_energy_with_spin_orbit_eV_per_atom": -0.362, "band_gap_with_spin_orbit_eV": 0.63, "magnetic_order": "none"}, "measured": ["Measured at an unlisted temperature: a = 7.634 Å, b = 8.076 Å and c = 8.737 Å (Edenharter et al., Zeitschrift für Kristallographie 131, 397, 1970; COD 9008199). The relaxed volume is 3.1% larger. In the measured cell, the relaxed fractional coordinates put every atom within 0.11 Å of its measured place."], "notes_on_the_results": {"notes": ["Relaxed PbCuAsS₃: space group Pmn2_1, 24 atoms in the primitive cell, 23.15 Å³ per atom, 5.28 g/cm³", "Neighbours: Pb1 has 7 S (3 at 2.84, 2 at 3.22 and 2 at 3.36 Å) and 2 Cu at 3.35 Å. Pb2 has 4 S (2 at 2.81, 1 at 2.83 and 1 at 3.06 Å) [PbS₄, all to one side, with angles of 80, 85, 95 and 157°; 2 more S at 3.48 Å]. Cu has 4 S at 2.26 to 2.35 Å and 1 Pb at 3.35 Å [CuS₄ tetrahedron, angles 103 to 113°]. As1 and As2 have 3 S at 2.27 to 2.31 Å [AsS₃ trigonal pyramid]. S1 has 2 Cu at 2.26 Å, 1 As at 2.27 Å and 1 Pb at 2.83 Å. S2 has 1 As at 2.31 Å, 2 Cu at 2.35 Å and 2 Pb at 2.84 and 3.06 Å. S3 and S4 have 1 As at 2.28 Å, 1 Cu at 2.31 to 2.33 Å (As–S–Cu 96 to 103°) and 2 Pb (1 at 2.81 to 2.84 and 1 at 3.22 to 3.36 Å). The shortest Cu–Cu distance is 3.64 Å.", "Formation energy: −0.401 eV per atom, from fcc Pb (space group Fm-3m), fcc Cu (space group Fm-3m), black As (space group Cmce, not its usual form) and orthorhombic S₈ (space group Fddd).", "Magnetism: no moments survive from a start with parallel spins.", "Band gap (r²SCAN): 1.05 eV, indirect, from Γ to a point near k = (0, 0.18, 0). At their nearest, the two edges' k-points lie 0.14 Å⁻¹ apart. The least direct gap is 1.06 eV, at a point near k = (0, 0.1, 0). Here k is in the reciprocal axes of the conventional cell.", "Band gap in r²SCAN, with spin–orbit coupling: 0.63 eV, against 1.05 eV without it. The edges weren't searched for, so the gap with it may be narrower. With it the least direct gap is 0.65 eV.", "In r²SCAN the coupling raises the formation energy by 0.039 eV per atom, to −0.362."]}, "run_times": {"this_calculation": ["The learned potential PET-MAD, first guess at the structure, which DFT may not use (24 atoms): 19 s on 4 vCPUs (AMD EPYC).", "r²SCAN single point, 2 runs (24 atoms, 3×3×3 k-mesh): 24 s and 92 s (spin-polarised) on 4 vCPUs (AMD EPYC).", "r²SCAN single point (24 atoms, 72 k-points): 14 s on 16 vCPUs (AMD EPYC).", "r²SCAN relaxation (24 atoms, 3×3×3 k-mesh, 7 steps): 48 s on 16 vCPUs (AMD EPYC).", "r²SCAN single point with band energies (24 atoms, 3×3×3 k-mesh, bands at 42 k-points): 32 s on 16 vCPUs (AMD EPYC).", "r²SCAN single point with band energies, 3 runs (24 atoms, 3×3×3 k-mesh): from 27 s (bands at 4 k-points) to 50 s (bands at 7 k-points) on 4 vCPUs (AMD EPYC), summing to 1.9 min.", "r²SCAN+SOC single point with band energies (24 atoms, 3×3×3 k-mesh, bands at 15 k-points): 3.6 min on 16 vCPUs (AMD EPYC).", "Together these used 99 vCPU-minutes."]}}